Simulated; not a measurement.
{"formula": "Sr6RhPt", "space_group": "Amm2", "property": "orbital make-up of the electronic states", "method": {"name": "r²SCAN+rVV10, with Löwdin's projections of the states", "program": "our DFT code", "known_error": "In our tests on 61 crystals, our DFT code and VASP agreed within 0.05 eV on a centre and 1 point on a share nine times in ten, but another choice of orbitals often changes a share by 10 to 60% of itself, and typically moves a centre by 0.1 eV, or by 0.3 for an early metal's d and 0.7 for a metal's p."}, "notes": ["Our DFT code projects the states on free atoms' orbitals, made orthogonal by Löwdin's method, and our own script averages over energy, so counts and shares are approximate.", "A shell's centre is the mean energy of the middle 80% of its filled states, over all its element's atoms, and its marks are the means around their 10% and 90% points. Its count includes its share of the bonds, so a formally empty shell has one too.", "Energies are from the Fermi level, and states are counted down to −12 eV. A shell may have gaps between its marks, so its centre is a mean and needn't be a level. Weight in a distant band can pull a mark far out, and the centre too.", "Densities of states are of both spins, and are converged to about 5%, except beside narrow peaks and in dips. Those at the Fermi level are averaged over about 0.1 eV, so beside a steep edge they take in its tail.", "The rest of the states lies in shells that aren't named, such as most elements' outer s, or in no orbital, as between the atoms. Most metals' empty p shells aren't projected on, so their neighbours' counts and shares take in part of that weight.", "The empty d shell of Sr is projected on for the shares, and not for the counts.", "The d shell of Sr is wide enough to take in part of the neighbours' states, so its weight at the Fermi level can be too high.", "These states are calculated without spin–orbit coupling, which would split Pt 5d."], "caution": "The crystal's structure or ground state is in some doubt; see the notes after the results.", "structure": {"cell": {"a": 10.026, "b": 4.262, "c": 13.859}, "sites": [["Sr", "2a", 0, 0, 0], ["Sr", "2b", 0.5, 0, 0.1748], ["Sr", "4c", 0.1762, 0, 0.7405], ["Sr", "4c", 0.3188, 0, 0.4374], ["Rh", "2a", 0, 0, 0.3478], ["Pt", "2b", 0.5, 0, 0.8309]], "relaxed_in": "r²SCAN+rVV10", "starting_structure": "a calculated one from the Open Quantum Materials Database"}, "values": {"filled_shells": {"Rh 4d": {"electrons_per_atom": 9.1, "centre_eV": -1.56, "lower_mark_eV": -1.9, "upper_mark_eV": -1.1}, "Pt 5d": {"electrons_per_atom": 9.6, "centre_eV": -2.87, "lower_mark_eV": -3.1, "upper_mark_eV": -2.6}}, "states_at_the_fermi_level_per_eV_per_atom": 0.6, "mean_states_per_eV_per_atom_in_ranges_from_the_fermi_level": {"−1.5 to 0 eV": 0.76, "−0.3 to 0 eV": 0.63, "0 to 0.3 eV": 0.47, "0 to 1.5 eV": 0.99}, "shares_at_the_fermi_level_percent": {"Sr 4d": 67, "Rh 4d": 7, "Pt 5d": 2, "the rest": 24}, "states_at_the_fermi_level_per_eV_per_atom_of_its_element": {"Sr 4d": 0.54, "Rh 4d": 0.32, "Pt 5d": 0.092}}, "ground_state": {"method": "r²SCAN+rVV10", "program": "our DFT code", "energy_above_hull_meV_per_atom": 18, "magnetic_order": "none"}, "notes_on_the_results": {"notes": ["Within 1.5 eV of the Fermi level the density of states, per eV and atom and averaged over about 0.1 eV, is highest (2.90) at the lower end of that range. Within 1.5 eV of the Fermi level it is lowest (0.43) at +0.25 eV.", "The remaining notes are on the crystal's structure and ground state.", "Another structure of this formula, one from Alexandria in space group P-31c, lies 6 meV per atom below the crystal."]}, "run_times": {"this_property": ["Our DFT code, r²SCAN+rVV10 single point with density of states, 2 runs (8 atoms, 324 k-points, 1,792-point k-mesh for the density of states): 78 to 89 s each on 16 vCPUs (AMD EPYC).", "Of these, the runs added for the analysis of the shells (methods run: r²SCAN+rVV10) used 24 vCPU-minutes.", "Of these, the runs added for the analysis of the Fermi level (methods run: r²SCAN+rVV10) used 21 vCPU-minutes.", "A calculation may also rest on runs that weren't added for it."]}}